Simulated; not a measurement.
{"material": "amorphous Si₂₄Se₅₀Te₂₆", "nominal_atomic_percent": {"Se": 50.0, "Si": 24.0, "Te": 26.0}, "how_its_cells_were_made": "A learned potential (a NEP) cooled 6 melts of about 100 atoms (starting temperature 1200 K) at 0.7 K/ps, under 0.3 GPa, and another, PET-MAD, annealed them. VASP, in r²SCAN+rVV10 without spin, then relaxed each glass's atoms and volume at 0 K. The melts were cooled under a load, which was chosen to bring six trial glasses near their measured densities. So fast a quench leaves more disorder than a real glass has, and the composition may really crystallise or unmix.", "cell": "Number 4 of 6. One cell's values scatter about the glass's.", "atoms_in_the_cell": {"Se": 50, "Si": 24, "Te": 26}, "structure": {"method": "A learned potential's quench, last relaxed in r²SCAN+rVV10 by our DFT code.", "cubic_cell_side_angstrom": 14.901, "positions_angstrom": {"Se": [[7.05, 12.98, 0.27], [11.14, 6.62, 5.42], [4.19, 10.76, 6.63], [0.56, 14.76, 1.53], [11.19, 10.52, 14.56], [5.58, 7.49, 3.3], [3.66, 1.25, 7.55], [13.47, 13.56, 13.62], [0.17, 1.77, 8.04], [13.55, 5.56, 13.71], [14.52, 9.03, 12.81], [4.82, 6.94, 6.87], [10.99, 13.78, 1.34], [1.75, 1.84, 4.53], [13.1, 13.08, 7.89], [1.92, 6.87, 0.34], [2.85, 5.09, 4.28], [13.17, 6.86, 10.03], [8.14, 10.03, 12.18], [12.02, 9.55, 7.18], [5.55, 0.95, 13.36], [13.49, 14.74, 4.64], [4.47, 11.2, 2.52], [5.12, 4.59, 14.36], [13.8, 2.86, 2.34], [7.06, 13.11, 4.16], [10.76, 12.16, 4.6], [3.34, 13.2, 14.29], [14.69, 5.83, 6.47], [8.4, 10.22, 6.32], [11.85, 10.23, 10.93], [14.36, 11.02, 4.93], [14.36, 6.45, 3.05], [3.15, 9.13, 12.35], [7.87, 7.16, 0.27], [2.73, 1.39, 10.97], [1.4, 5.82, 11.64], [8.21, 10.29, 2.44], [2.54, 4.55, 8.54], [1.47, 10.44, 0.6], [9.48, 7.76, 9.45], [1.57, 13.44, 6.59], [6.74, 6.67, 11.84], [9.9, 13.09, 12.51], [1.65, 13.22, 2.94], [5.48, 9.25, 9.51], [8.37, 3.6, 13.57], [10.51, 7.17, 12.75], [2.13, 8.51, 4.67], [1.83, 8.32, 8.51]], "Si": [[8.61, 11.43, 4.36], [11.37, 12.78, 14.22], [3.9, 7.06, 4.75], [14.84, 1.11, 3.32], [0.94, 5.34, 13.84], [6.62, 11.93, 2.25], [10.46, 11.16, 6.65], [8.67, 7.88, 11.6], [13.13, 5.64, 4.8], [10.26, 10.82, 12.49], [13.78, 11.02, 7.17], [7.14, 5.53, 13.8], [3.98, 8.81, 7.81], [11.35, 8.01, 10.77], [1.66, 0.81, 6.57], [0.24, 13.14, 4.77], [6.46, 2.73, 14.5], [2.19, 2.34, 8.95], [14.33, 6.9, 12.01], [3.64, 11.14, 0.39], [1.58, 8.74, 13.96], [5.18, 14.32, 0.14], [1.07, 6.47, 4.67], [5.21, 11.33, 8.59]], "Te": [[10.22, 1.13, 0.44], [6.26, 2.89, 9.84], [4.61, 0.63, 2.27], [10.53, 12.8, 8.54], [9.21, 0.82, 5.81], [9.67, 1.32, 8.53], [0.74, 1.6, 12.58], [11.48, 7.11, 1.53], [12.08, 3.43, 4.14], [11.31, 8.6, 3.81], [13.29, 14.28, 11.21], [12.35, 2.3, 14.05], [8.7, 3.88, 8.79], [3.77, 12.85, 9.96], [4.48, 4.92, 10.17], [6.1, 4.96, 2.94], [9.09, 5.79, 2.06], [0.62, 10.54, 8.97], [7.2, 12.88, 8.24], [6.74, 1.89, 5.79], [1.74, 3.12, 14.67], [6.22, 13.99, 10.61], [7.01, 1.96, 1.98], [4.99, 9.44, 14.06], [11.73, 1.74, 11.47], [7.41, 4.52, 5.42]]}}, "density": {"method": "The volume that VASP's r²SCAN+rVV10 gave after the learned potential's quench.", "known_error": "It was about 4% under the measured density in 32 chalcogenide glasses and films.", "g_per_cm3": 3.98}, "thermal_conductivity": {"method": "Calculated by the harmonic theory of Allen and Feldman, in r²SCAN+rVV10 without spin, by our plane-wave PAW DFT code. That relaxed the cell's atoms again at its volume, to 0.003 eV/Å, and found its force constants by perturbation theory, at 300 eV and Γ. They were interpolated to 4×4×4 wavevectors, with the long-ranged forces of the Born charges. A mode's diffusivity sums its couplings to the others by the heat flux, and we gave that sum's delta function a Gaussian's standard deviation of 0.42 meV, which is four spacings of the lower half of the modes. The modes have Bose–Einstein statistics, and the structure is frozen at every temperature. Anharmonicity, the long free paths of sound waves, any electrons' heat and a film's interfaces are left out.", "known_error": "It usually reads low, and it failed its check on changes. For about 35 chalcogenide glasses and films at room temperature, it gave a median of about 0.75 of the measured value, and 0.6 to 1.15 for eight in ten. Most bulk selenides read about 0.7, as did Ge₂Sb₂Te₅, the best-measured film, while one laboratory's films and two Te-rich glasses mostly read high. It followed the changes among bulk Ge–Ga–Se glasses, but among like tellurides it did worse than assuming none. Other temperatures are unchecked, and many such glasses soften or crystallise below 600 K.", "cautions": ["Some of these results are doubtful; see the notes after them."], "at_300_k_w_per_m_k": 0.115, "along_x_y_and_z_at_300_k_w_per_m_k": [0.133, 0.125, 0.0881], "by_temperature_w_per_m_k": {"100 K": 0.0997, "150 K": 0.107, "200 K": 0.111, "250 K": 0.114, "300 K": 0.115, "400 K": 0.117, "500 K": 0.118, "600 K": 0.119}, "notes_on_the_results": {"cautions": ["In this cell, some interpolated modes away from Γ are imaginary, and are left out."]}}, "dielectric_response": {"method": "Perturbation theory in r²SCAN+rVV10 by our DFT code, on one shifted k-point, with the ions' part from the harmonic modes at Γ. One soft mode can dominate that part in a cell.", "known_error": "These weren't checked against measurements, and defect levels in a quenched cell's gap can inflate them. In 99 chalcogenide cells the electronic constant was a median 6% above that of a method in VASP, and the static one 9%.", "electronic_dielectric_constant": 6.15, "static_dielectric_constant": 8.47, "mean_born_charges_e": {"Se": -1.15, "Si": 2.24, "Te": 0.14}}, "run_times": ["r²SCAN+rVV10 relaxation, perturbation theory with a field and Allen–Feldman sums in our DFT code (100 atoms): 1,214 s on 16 vCPUs (AMD EPYC)."]}